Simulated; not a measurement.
{"formula": "La2MgTiO6", "space_group": "P2_1/c", "property": "the gap and the moments in a hybrid functional", "method": {"name": "a hybrid functional, starting from the crystal as relaxed in r²SCAN", "program": "dft", "settings": {"hybrid": "B3LYP"}, "run_in": "B3LYP", "as_run": ["The DFT code calculated the crystal as relaxed in r²SCAN, with no atom moved, in B3LYP, which has 20% exact exchange at every range, with parameters fitted to molecules."], "in_general": "Bands and any moments are made self-consistent in the hybrid from the ground state's magnetic order, with atoms held and without spin–orbit coupling. The less a crystal screens, the more exact exchange it needs. In our tests against 125 nonmagnetic solids' measured gaps, HSE06 was mostly nearer where PBE0 gave under 5 eV, which averaged 0.5 too wide. PBE0 was nearer above. Beyond 6.5 eV both fell short. The DFT code gives the levels and the moments, and our own scripts find the band edges among them."}, "notes": ["The DFT code calculated the crystal as relaxed in r²SCAN, with no atom moved, in B3LYP, which has 20% exact exchange at every range, with parameters fitted to molecules."], "values": {"band_gap_by_B3LYP_in_eV": 5.21}, "structure": {"cell": {"a": 5.558, "b": 5.588, "c": 9.624, "beta": 125.19}, "sites": [["La", "4e", 0.2562, 0.0323, 0.7495], ["Mg", "2a", 0, 0, 0], ["Ti", "2d", 0.5, 0, 0.5], ["O", "4e", 0.1795, 0.0172, 0.257], ["O", "4e", 0.2632, 0.7084, 0.0403], ["O", "4e", 0.3342, 0.221, 0.042]], "relaxed_in": "r²SCAN", "starting_structure": "a measured one from the Crystallography Open Database"}, "notes_on_the_results": {"notes": ["Band gap (B3LYP): 5.21 eV, direct, at Γ. r²SCAN's own gap is 3.68 eV, and direct."]}, "run_times": {"this_calculation": ["B3LYP single point with band energies (20 atoms, 24 k-points, bands at 6 k-points): 99 s on 16 vCPUs (AMD EPYC)."]}}